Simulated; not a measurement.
{"formula": "Lu2CH2", "space_group": "P-3m1", "property": "Bader charges", "method": {"name": "r²SCAN, with Bader's analysis of the density", "program": "our DFT code", "known_error": "In our tests on over 100 crystals, our DFT code's and VASP's mean charges of an element differed by 0.01 e in the median, and by about 0.3 e at most, in perchlorates, where our DFT code's match a calculation with all the electrons."}, "notes": ["A Bader charge is not an oxidation state: in a salt it's usually smaller, and in an alloy it also counts how the atoms share the space.", "Our own script averages the atoms' charges, and gives any maximum of the density on a bond between two like atoms of a non-metal or metalloid to those atoms.", "Electrons between the atoms, as in an electride, count as an atom's unless the density has a maximum there."], "structure": {"cell": {"a": 3.535, "c": 5.762}, "sites": [["Lu", "2d", "1/3", "2/3", 0.2253], ["C", "1a", 0, 0, 0], ["H", "2d", "1/3", "2/3", 0.6098]], "relaxed_in": "r²SCAN", "starting_structure": "a calculated one, made by putting other elements into a structure from the Materials Project or the Crystallography Open Database and relaxing it with the learned potential PET-OMat"}, "values": {"mean_charges_e": {"Lu": 1.82, "C": -2.21, "H": -0.72}, "mean_basin_volumes_Å3": {"Lu": 13.6, "C": 17.9, "H": 8.7}}, "ground_state": {"method": "r²SCAN", "program": "our DFT code", "energy_above_hull_meV_per_atom": 0, "magnetic_order": "none"}, "run_times": {"this_property": ["Our DFT code, r²SCAN single point with Bader charges (5 atoms, 1,728 k-points): 8 s on 4 vCPUs (AMD EPYC)."]}}